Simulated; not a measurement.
{"material": "TaB on 3C-SiC(001)", "family": "contacts to silicon carbide", "design": {"semiconductor": "3C-SiC", "face": "(001)", "contact": "TaB"}, "name": "TaB on 3C-SiC(001)", "semiconductor": "3C-SiC", "semiconductor_face": "(001)", "contact": "TaB", "contact_structure": "relaxed from COD 2310099", "contact_space_group": "Cmcm", "spin": "none, so any magnetic order is left out", "terminating_element": null, "segregated_element": null, "method": "Periodic cells of alternating semiconductor and contact, each with two interfaces and its own orientation of the contact, which takes the strain. The learned potential PET-MAD chose each cell's endings and arrangement. Our DFT code then relaxed all but the semiconductor's middle in r²SCAN (PAW, 480 eV). A barrier joins r²SCAN's Fermi level to the bulk's HSE06 band edges through the electrostatic potential in that middle, with spin–orbit coupling in the valence edge. It and the interface energy are means of the cell's two interfaces. The interface energy is against the bulk semiconductor and the strained contact, whose strain energy is the learned potential's, at the chemical potentials given, which are in the middle of any range that is left free, and against the pure element for any added atoms. That with no reservoir has each cell at the potentials that favour it least, of those that the two crystals allow. A relaxation has settled once its forces are under 0.12 eV/Å and the next step promises under 0.03 eV, or once they are under 0.35 eV/Å and two steps have gained under 0.03 eV.", "check_against_measurements": {"summary": "This method failed its comparison with measurements on such contacts. Against 8 published barriers of cleanly laid or reacted contacts on bare 6H-SiC, it was 0.39 eV off (root mean square), and 0.18 eV too high on average. Seven more, on oxygen-covered 3C-SiC, were 0.71 eV too low. Over all 15, the difference between two contacts was 0.51 eV off, which is worse than the 0.41 eV of predicting none, and had the right sign in only 12 of 23 pairs that differ by 0.2 eV or more. Most compounds, and interface energies, are unchecked. The calculated gaps are 0.11 to 0.14 eV under the measured ones in Hara's thesis (Kyoto University). So these values are this method's, and aren't known to be a real contact's.", "properties": {}}, "notes": ["with one cell, the barrier is that of the arrangement found, and another search could give a different one", "every interface is clean and at 0 K; the search lets the outer 3 to 4 Å of each crystal mix, which for a reactive metal can take up most or all of the contact, as that may be only 11 Å thick", "the search is short and can miss the lowest arrangement, and the barriers have no image lowering or band bending", "the k-mesh is shifted to leave out the zone's centre, so states at a band's very edge aren't sampled; a negative barrier means that the Fermi level lies in the band, and its size is rough", "VASP supplied the band edges' small steps from the k-mesh to the true extrema, and the spin–orbit shift"], "caution": "Some of these results are doubtful; see the notes after them.", "electron_barrier_eV": 0.46, "hole_barrier_eV": 1.76, "hse06_band_gap_eV": 2.22, "interface_energy_J_per_m2": 2.73, "interface_energy_with_no_reservoir_J_per_m2": 3.77, "values_are": "means over the cells", "cells_without_a_result": 0, "barrier_standard_error_eV": 0.56, "barrier_standard_error_is": "from the difference between a cell's two interfaces", "chemical_potentials_against_the_elements_eV": {"Si": -0.36, "C": -0.36, "Ta": -0.88, "B": -0.88}, "cells": [{"contact_face": "(110)", "contact_strains_percent": [-0.5, -2.4], "area_angstrom2": 56.9, "formula": "C60B26Si66Ta32", "electron_barrier_eV": 0.46, "hole_barrier_eV": 1.76, "interface_energy_J_per_m2": 2.73, "rough_electron_barriers_at_the_semiconductors_upper_and_lower_faces_from_the_field_in_its_middle_eV": [-0.1, 1.01], "k_mesh": [4, 4, 1], "largest_force_eV_per_angstrom": 0.05, "relaxation_settled": true, "thickest_mixed_layer_angstrom": 0.0, "contact_atoms": 58, "contact_atoms_over_3.6_angstrom_from_the_semiconductors": 38, "structure_from_the_learned_potential": {"lattice_angstrom": [[6.157, 0.0, 0.0], [0.0, 9.236, 0.0], [-1.535, -0.415, 35.546]], "species": ["B", "B", "B", "B", "B", "B", "B", "B", "Ta", "Ta", "Ta", "Ta", "Ta", "Ta", "Ta", "Ta", "B", "B", "Si", "Si", "Si", "Si", "Si", "Si", "C", "C", "C", "C", "C", "C", "Si", "Si", "Si", "Si", "Si", "Si", "C", "C", "C", "C", "C", "C", "Si", "Si", "Si", "Si", "Si", "Si", "C", "C", "C", "C", "C", "C", "Si", "Si", "Si", "Si", "Si", "Si", "C", "C", "C", "C", "C", "C", "Si", "Si", "Si", "Si", "Si", "Si", "C", "C", "C", "C", "C", "C", "Si", "Si", "Si", "Si", "Si", "Si", "C", "C", "C", "C", "C", "C", "Si", "Si", "Si", "Si", "Si", "Si", "C", "C", "C", "C", "C", "C", "Si", "Si", "Si", "Si", "Si", "Si", "C", "C", "C", "C", "C", "C", "Si", "Si", "Si", "Si", "Si", "Si", "C", "C", "C", "C", "C", "C", "Si", "Si", "Si", "Si", "Si", "Si", "C", "C", "C", "C", "C", "C", "Si", "Si", "Si", "Si", "Si", "Si", "Ta", "Ta", "Ta", "Ta", "Ta", "Ta", "Ta", "Ta", "B", "B", "B", "B", "B", "B", "B", "B", "Ta", "Ta", "Ta", "Ta", "Ta", "Ta", "Ta", "Ta", "B", "B", "B", "B", "B", "B", "B", "B", "Ta", "Ta", "Ta", "Ta", "Ta", "Ta", "Ta", "Ta"], "cartesian_positions_angstrom": [[6.154, 3.388, -14.592], [3.076, 3.388, -14.592], [3.076, 8.023, -14.576], [6.155, 8.023, -14.576], [1.537, 7.028, -14.202], [4.616, 7.028, -14.202], [1.537, 2.454, -14.206], [4.616, 2.454, -14.206], [1.537, 0.037, -13.32], [4.616, 0.037, -13.32], [1.537, 4.668, -13.279], [4.615, 4.668, -13.279], [3.076, 2.294, -12.466], [-0.003, 2.294, -12.466], [3.077, 6.983, -12.453], [6.155, 6.983, -12.453], [3.077, 4.626, -11.637], [-0.002, 4.626, -11.637], [4.616, 1.588, -10.383], [1.538, 1.588, -10.383], [4.616, 7.651, -10.371], [1.538, 7.651, -10.371], [1.538, 4.627, -10.358], [4.617, 4.627, -10.358], [4.616, 9.242, -9.326], [1.538, 9.242, -9.326], [1.538, 3.099, -9.226], [4.617, 3.099, -9.226], [4.618, 6.144, -9.215], [1.539, 6.144, -9.215], [3.077, 0.005, -8.214], [6.156, 9.241, -8.215], [-0.001, 3.089, -8.156], [3.078, 3.089, -8.157], [-0.0, 6.155, -8.15], [3.079, 6.154, -8.15], [-0.001, 1.53, -7.094], [3.078, 1.531, -7.094], [-0.001, 7.715, -7.092], [3.078, 7.714, -7.092], [3.078, 4.62, -7.056], [-0.001, 4.62, -7.056], [4.617, 1.534, -5.999], [1.539, 1.534, -5.999], [4.617, 7.707, -5.998], [1.539, 7.707, -5.998], [4.617, 4.619, -5.978], [1.539, 4.619, -5.978], [1.539, 3.073, -4.898], [1.539, 6.166, -4.899], [1.539, 0.002, -4.898], [4.618, 3.073, -4.898], [4.618, 6.166, -4.899], [4.618, 0.002, -4.898], [3.079, 0.0, -3.81], [3.079, 3.079, -3.81], [3.079, 6.157, -3.81], [6.157, 0.0, -3.81], [6.157, 3.079, -3.81], [6.157, 6.157, -3.81], [3.079, 1.539, -2.721], [3.079, 4.618, -2.721], [3.079, 7.696, -2.721], [6.157, 1.539, -2.721], [6.157, 4.618, -2.721], [6.157, 7.696, -2.721], [4.618, 7.696, -1.633], [4.618, 1.539, -1.633], [4.618, 4.618, -1.633], [1.539, 7.696, -1.633], [1.539, 1.539, -1.633], [1.539, 4.618, -1.633], [4.618, 0.0, -0.544], [4.618, 3.079, -0.544], [4.618, 6.157, -0.544], [1.539, 0.0, -0.544], [1.539, 3.079, -0.544], [1.539, 6.157, -0.544], [0.0, 6.157, 0.544], [0.0, 0.0, 0.544], [0.0, 3.079, 0.544], [3.079, 6.157, 0.544], [3.079, 0.0, 0.544], [3.079, 3.079, 0.544], [0.0, 7.696, 1.633], [0.0, 1.539, 1.633], [0.0, 4.618, 1.633], [3.079, 7.696, 1.633], [3.079, 1.539, 1.633], [3.079, 4.618, 1.633], [1.539, 4.618, 2.721], [1.539, 7.696, 2.721], [1.539, 1.539, 2.721], [4.618, 4.618, 2.721], [4.618, 7.696, 2.721], [4.618, 1.539, 2.721], [1.539, 6.157, 3.81], [1.539, 0.0, 3.81], [1.539, 3.079, 3.81], [4.618, 6.157, 3.81], [4.618, 0.0, 3.81], [4.618, 3.079, 3.81], [3.079, 3.077, 4.894], [3.079, 6.157, 4.893], [3.079, -0.004, 4.893], [6.158, 3.076, 4.894], [6.158, 6.157, 4.892], [6.158, -0.004, 4.893], [3.079, 1.535, 5.99], [0.0, 4.619, 5.989], [3.079, 4.619, 5.99], [0.0, 1.535, 5.991], [3.079, 7.693, 5.993], [6.157, 7.693, 5.993], [4.619, 4.624, 7.068], [4.618, 1.527, 7.069], [1.54, 1.527, 7.068], [1.54, 4.625, 7.068], [4.618, 7.691, 7.075], [1.54, 7.691, 7.075], [4.619, 3.077, 8.158], [1.54, 3.077, 8.158], [4.619, 9.227, 8.181], [1.54, 9.227, 8.18], [4.619, 6.155, 8.186], [1.54, 6.155, 8.186], [3.08, 3.075, 9.222], [6.158, 3.075, 9.222], [3.079, 9.215, 9.258], [0.001, 9.215, 9.258], [3.08, 6.162, 9.267], [6.158, 6.162, 9.267], [3.078, 1.516, 10.339], [-0.0, 1.516, 10.338], [3.079, 4.625, 10.356], [0.0, 4.625, 10.356], [0.002, 7.692, 10.377], [3.08, 7.692, 10.377], [4.618, 1.899, 11.333], [1.539, 1.899, 11.333], [1.54, 4.229, 11.357], [4.619, 4.229, 11.357], [4.62, 7.697, 11.515], [1.541, 7.697, 11.515], [3.078, 0.589, 13.01], [6.156, 0.589, 13.01], [3.078, 5.549, 12.994], [6.156, 5.549, 12.994], [4.618, 3.044, 13.77], [1.54, 3.044, 13.77], [4.618, 7.671, 14.073], [1.539, 7.671, 14.073], [4.617, 5.268, 14.764], [1.538, 5.268, 14.764], [4.617, 0.673, 14.802], [1.538, 0.673, 14.802], [3.078, 4.304, 15.064], [6.157, 4.304, 15.064], [3.078, 8.933, 15.223], [6.157, 8.933, 15.223], [3.078, 1.945, 16.027], [6.157, 1.945, 16.027], [6.157, 6.524, 16.099], [3.078, 6.524, 16.099], [4.618, 8.829, 17.0], [4.618, 4.194, 16.928], [1.54, 8.829, 17.0], [1.54, 4.194, 16.928], [4.618, 6.422, 17.896], [4.618, 1.83, 17.868], [1.54, 6.422, 17.896], [1.54, 1.83, 17.868], [0.001, 5.453, 18.249], [0.001, 0.881, 18.245], [3.079, 5.453, 18.249], [3.079, 0.881, 18.245], [6.158, 3.1, 19.155], [6.158, 7.701, 19.166], [3.079, 3.1, 19.155], [3.079, 7.701, 19.166], [4.619, 0.747, 20.07], [4.62, 5.363, 20.06], [1.541, 0.747, 20.07], [1.541, 5.363, 20.06]]}, "structure_relaxed_in_r2scan": {"lattice_angstrom": [[6.157, 0.0, 0.0], [0.0, 9.236, 0.0], [-1.54, -0.405, 35.657]], "species": ["B", "B", "B", "B", "B", "B", "B", "B", "Ta", "Ta", "Ta", "Ta", "Ta", "Ta", "Ta", "Ta", "B", "B", "Si", "Si", "Si", "Si", "Si", "Si", "C", "C", "C", "C", "C", "C", "Si", "Si", "Si", "Si", "Si", "Si", "C", "C", "C", "C", "C", "C", "Si", "Si", "Si", "Si", "Si", "Si", "C", "C", "C", "C", "C", "C", "Si", "Si", "Si", "Si", "Si", "Si", "C", "C", "C", "C", "C", "C", "Si", "Si", "Si", "Si", "Si", "Si", "C", "C", "C", "C", "C", "C", "Si", "Si", "Si", "Si", "Si", "Si", "C", "C", "C", "C", "C", "C", "Si", "Si", "Si", "Si", "Si", "Si", "C", "C", "C", "C", "C", "C", "Si", "Si", "Si", "Si", "Si", "Si", "C", "C", "C", "C", "C", "C", "Si", "Si", "Si", "Si", "Si", "Si", "C", "C", "C", "C", "C", "C", "Si", "Si", "Si", "Si", "Si", "Si", "C", "C", "C", "C", "C", "C", "Si", "Si", "Si", "Si", "Si", "Si", "Ta", "Ta", "Ta", "Ta", "Ta", "Ta", "Ta", "Ta", "B", "B", "B", "B", "B", "B", "B", "B", "Ta", "Ta", "Ta", "Ta", "Ta", "Ta", "Ta", "Ta", "B", "B", "B", "B", "B", "B", "B", "B", "Ta", "Ta", "Ta", "Ta", "Ta", "Ta", "Ta", "Ta"], "cartesian_positions_angstrom": [[6.157, 3.397, -14.63], [3.078, 3.397, -14.63], [3.078, 7.998, -14.661], [6.157, 7.998, -14.661], [1.539, 7.033, -14.285], [4.618, 7.033, -14.285], [1.539, 2.477, -14.26], [4.618, 2.477, -14.26], [1.539, 0.046, -13.483], [4.618, 0.046, -13.484], [1.539, 4.691, -13.273], [4.618, 4.691, -13.273], [3.078, 2.267, -12.492], [-0.0, 2.267, -12.492], [3.078, 7.079, -12.496], [6.157, 7.079, -12.496], [3.078, 4.655, -11.65], [-0.0, 4.655, -11.65], [4.618, 1.578, -10.377], [1.539, 1.578, -10.377], [4.618, 7.646, -10.348], [1.539, 7.646, -10.348], [1.539, 4.623, -10.371], [4.618, 4.623, -10.371], [4.618, 9.238, -9.311], [1.539, 9.238, -9.311], [1.539, 3.1, -9.237], [4.618, 3.1, -9.237], [4.618, 6.131, -9.22], [1.539, 6.131, -9.22], [3.079, 0.001, -8.204], [6.157, 9.237, -8.204], [-0.0, 3.091, -8.158], [3.078, 3.092, -8.159], [-0.0, 6.141, -8.147], [3.079, 6.14, -8.148], [0.0, 1.533, -7.091], [3.078, 1.533, -7.091], [0.0, 7.704, -7.089], [3.078, 7.704, -7.089], [3.079, 4.614, -7.048], [-0.0, 4.614, -7.048], [4.618, 1.535, -5.998], [1.539, 1.535, -5.998], [4.618, 7.702, -5.996], [1.539, 7.702, -5.996], [4.618, 4.615, -5.974], [1.539, 4.615, -5.974], [1.539, 3.072, -4.893], [1.539, 6.162, -4.895], [1.539, 0.001, -4.898], [4.618, 3.072, -4.894], [4.618, 6.162, -4.895], [4.618, 0.001, -4.898], [3.079, 0.0, -3.81], [3.079, 3.079, -3.81], [3.079, 6.157, -3.81], [6.157, 0.0, -3.81], [6.157, 3.079, -3.81], [6.157, 6.157, -3.81], [3.079, 1.539, -2.721], [3.079, 4.618, -2.721], [3.079, 7.696, -2.721], [6.157, 1.539, -2.721], [6.157, 4.618, -2.721], [6.157, 7.696, -2.721], [4.618, 7.696, -1.633], [4.618, 1.539, -1.633], [4.618, 4.618, -1.633], [1.539, 7.696, -1.633], [1.539, 1.539, -1.633], [1.539, 4.618, -1.633], [4.618, 0.0, -0.544], [4.618, 3.079, -0.544], [4.618, 6.157, -0.544], [1.539, 0.0, -0.544], [1.539, 3.079, -0.544], [1.539, 6.157, -0.544], [0.0, 6.157, 0.544], [0.0, 0.0, 0.544], [0.0, 3.079, 0.544], [3.079, 6.157, 0.544], [3.079, 0.0, 0.544], [3.079, 3.079, 0.544], [0.0, 7.696, 1.633], [0.0, 1.539, 1.633], [0.0, 4.618, 1.633], [3.079, 7.696, 1.633], [3.079, 1.539, 1.633], [3.079, 4.618, 1.633], [1.539, 4.618, 2.721], [1.539, 7.696, 2.721], [1.539, 1.539, 2.721], [4.618, 4.618, 2.721], [4.618, 7.696, 2.721], [4.618, 1.539, 2.721], [1.539, 6.157, 3.81], [1.539, 0.0, 3.81], [1.539, 3.079, 3.81], [4.618, 6.157, 3.81], [4.618, 0.0, 3.81], [4.618, 3.079, 3.81], [3.079, 3.079, 4.896], [3.079, 6.159, 4.894], [3.079, -0.003, 4.895], [6.157, 3.079, 4.896], [6.157, 6.159, 4.894], [6.157, -0.004, 4.895], [3.078, 1.536, 5.988], [0.0, 4.622, 5.989], [3.078, 4.622, 5.989], [-0.0, 1.536, 5.988], [3.078, 7.694, 5.992], [6.157, 7.694, 5.992], [4.618, 4.63, 7.072], [4.618, 1.528, 7.07], [1.539, 1.528, 7.07], [1.539, 4.63, 7.072], [4.618, 7.694, 7.08], [1.539, 7.694, 7.08], [4.618, 3.079, 8.15], [1.539, 3.079, 8.15], [4.618, 9.23, 8.173], [1.539, 9.23, 8.174], [4.618, 6.159, 8.184], [1.539, 6.159, 8.184], [3.078, 3.08, 9.215], [6.157, 3.08, 9.215], [3.079, 9.217, 9.262], [-0.0, 9.217, 9.262], [3.078, 6.17, 9.277], [6.157, 6.17, 9.277], [3.078, 1.533, 10.311], [0.0, 1.533, 10.311], [3.078, 4.616, 10.334], [-0.0, 4.616, 10.334], [-0.0, 7.7, 10.383], [3.078, 7.7, 10.383], [4.618, 1.881, 11.346], [1.539, 1.881, 11.346], [1.539, 4.246, 11.372], [4.618, 4.246, 11.372], [4.618, 7.698, 11.544], [1.539, 7.698, 11.544], [3.078, 0.598, 13.028], [6.157, 0.598, 13.028], [3.078, 5.54, 13.045], [6.157, 5.54, 13.045], [4.618, 3.039, 13.782], [1.539, 3.039, 13.782], [4.618, 7.645, 14.106], [1.539, 7.645, 14.106], [4.617, 5.274, 14.803], [1.539, 5.274, 14.803], [4.617, 0.661, 14.812], [1.539, 0.661, 14.812], [3.078, 4.323, 15.107], [6.157, 4.323, 15.107], [3.078, 8.943, 15.243], [6.157, 8.943, 15.243], [3.078, 1.949, 16.049], [6.157, 1.949, 16.049], [6.157, 6.536, 16.144], [3.078, 6.536, 16.144], [4.617, 8.845, 17.028], [4.617, 4.19, 16.952], [1.539, 8.845, 17.028], [1.539, 4.19, 16.952], [4.617, 6.406, 17.93], [4.617, 1.846, 17.899], [1.539, 6.406, 17.93], [1.539, 1.846, 17.899], [-0.0, 5.446, 18.295], [-0.0, 0.9, 18.276], [3.078, 5.446, 18.295], [3.078, 0.9, 18.276], [6.157, 3.112, 19.212], [6.157, 7.695, 19.196], [3.078, 3.112, 19.212], [3.078, 7.695, 19.196], [4.617, 0.769, 20.1], [4.617, 5.363, 20.107], [1.539, 0.769, 20.1], [1.539, 5.363, 20.107]]}}], "notes_on_the_results": {"notes": ["at electron barriers under 0.02 eV the Fermi level is inside r²SCAN's own conduction band, whose electrons may hold the barrier up", "the search could add or remove atoms at the chemical potentials given, as if from a reservoir, and the interface energy includes what that gained; had the two crystals been their only source, with pure elements left over, the same cells would give 3.77 J/m², or less if those elements reacted in turn"]}, "run_times": ["structure search with the learned potential PET-MAD, 7 runs (118 to 184 atoms): 424 to 1,840 s each on 16 vCPUs (AMD EPYC, Intel Xeon).", "r²SCAN relaxation in our DFT code (184 atoms): 141 s on 16 vCPUs (Intel Xeon).", "r²SCAN single point in our DFT code (184 atoms): 373 s on 16 vCPUs (AMD EPYC)."]}